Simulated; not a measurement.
{"formula": "CsAl(NH2)4", "space_group": "P4/n", "property": "spin–orbit splittings at the band edges", "method": {"name": "r²SCAN with spin–orbit coupling", "program": "dft", "known_error": "In our tests on 11 semiconductors with no atom heavier than tellurium, r²SCAN's split-off energies were typically 5% under the measured ones (in Carrier and Wei, arXiv:cond-mat/0403409), while its gaps are usually too narrow, and its spin splittings have had only one test against measurement (Sakano et al., arXiv:1205.3005)."}, "notes": ["The bands, and so the gap, were made self-consistent with spin–orbit coupling, with no atom moved.", "The crystal has an inversion, which with time reversal keeps every level twofold, so no band's spins are split.", "Coordinates of k are in the reciprocal axes of the conventional cell.", "The remaining notes are on the crystal's structure and ground state.", "The gap in r²SCAN+rVV10 is typically 20 to 30% too narrow, by our tests."], "caution": "The crystal's structure or ground state is in some doubt; see the notes after the results.", "structure": {"origin_choice": 2, "cell": {"a": 7.389, "c": 5.212}, "sites": [["Cs", "2c", 0.25, 0.25, 0.2491], ["Al", "2a", 0.25, 0.75, 0], ["N", "8g", 0.0762, 0.6698, 0.2283], ["H", "8g", 0.0345, 0.4095, 0.7959], ["H", "8g", 0.0702, 0.7283, 0.404]], "relaxed_in": "r²SCAN+rVV10", "starting_structure": "a measured one from the Crystallography Open Database"}, "values": {"r²SCAN_gap_without_the_coupling_eV": 4.07, "r²SCAN_gap_with_the_coupling_eV": 4.07, "valence_top_at": "near k = (0.5, 0.5, 0.08)", "conduction_bottom_at": "Γ", "valence_spin_splitting_meV": 0, "valence_spin_splitting_coefficient_α_eV_Å": 0, "conduction_spin_splitting_meV": 0, "conduction_spin_splitting_coefficient_α_eV_Å": 0}, "ground_state": {"method": "r²SCAN+rVV10", "program": "dft", "energy_above_hull_meV_per_atom": 0, "magnetic_order": "none"}, "notes_on_the_results": {"notes": ["Without the coupling, neither edge is a threefold level that lies clear of the other bands, so no split-off energy is given.", "The remaining notes are on the crystal's structure and ground state.", "Its volume ends 7% smaller than in the measured structure from which it began, which is beyond the usual error."]}, "run_times": {"this_property": ["r²SCAN single point (28 atoms, 45 k-points): 7 s on 4 vCPUs (AMD EPYC).", "r²SCAN single point (28 atoms, 128 k-points): 9 s on 16 vCPUs (AMD EPYC).", "r²SCAN single point with band energies, 2 runs (28 atoms, 45 k-points): 6 s (bands at 28 k-points) and 8 s (bands at 48 k-points) on 16 vCPUs (AMD EPYC).", "r²SCAN single point with band energies (28 atoms, 45 k-points, bands at 15 k-points): 10 s on 4 vCPUs (AMD EPYC).", "r²SCAN+SOC single point with band energies (28 atoms, 45 k-points, with a search for the band edges over many further k-points): 11 s on 16 vCPUs (AMD EPYC).", "Together these used 10 vCPU-minutes."]}}